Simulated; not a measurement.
{"formula": "RbNaAuAs", "space_group": "P2_1/m", "property": "Bader charges", "method": {"name": "r²SCAN+rVV10, with Bader's analysis of the density", "program": "our DFT code", "known_error": "In our tests on over 100 crystals, our DFT code's and VASP's mean charges of an element differed by 0.01 e in the median, and by about 0.3 e at most, in perchlorates, where our DFT code's match a calculation with all the electrons."}, "notes": ["A Bader charge is not an oxidation state: in a salt it's usually smaller, and in an alloy it also counts how the atoms share the space.", "Our own script averages the atoms' charges, and gives any maximum of the density on a bond between two like atoms of a non-metal or metalloid to those atoms.", "The values leave out spin–orbit coupling.", "The remaining notes are on the crystal's structure and ground state.", "With spin–orbit coupling a gap in r²SCAN+rVV10 is usually too narrow, so it needn't be nearer the real one than the gap without."], "caution": "The crystal's structure or ground state is in some doubt; see the notes after the results.", "structure": {"cell": {"a": 5.86, "b": 5.835, "c": 6.586, "beta": 105.74}, "sites": [["Rb", "2e", 0.4469, 0.25, 0.8282], ["Na", "2e", 0.8245, 0.25, 0.5185], ["Au", "2a", 0, 0, 0], ["As", "2e", 0.2249, 0.25, 0.2983]], "relaxed_in": "r²SCAN+rVV10", "starting_structure": "a calculated one from the Open Quantum Materials Database"}, "values": {"mean_charges_e": {"Rb": 0.73, "Na": 0.82, "Au": -0.51, "As": -1.03}, "mean_basin_volumes_Å3": {"Rb": 27.0, "Na": 11.3, "Au": 29.7, "As": 40.4}}, "ground_state": {"method": "r²SCAN+rVV10", "program": "our DFT code", "energy_above_hull_meV_per_atom": 32, "magnetic_order": "none"}, "notes_on_the_results": {"notes": ["The remaining notes are on the crystal's structure and ground state.", "At its size, the gap in r²SCAN+rVV10 is typically 20 to 40% too narrow, by our tests, and can be under half the real one."]}, "run_times": {"this_property": ["Our DFT code, r²SCAN+rVV10 single point with Bader charges (8 atoms, 200 k-points): 39 s on 4 vCPUs (Intel Xeon)."]}}